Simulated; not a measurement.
{"formula": "K5Y2Si4O13F", "space_group": "P2_1/m", "property": "effective masses", "method": {"name": "r²SCAN without spin–orbit coupling or phonons, as the bare bands' conductivity masses, averaged over each edge's carriers at 300 K", "program": "The DFT code and BoltzTraP2 26.3.1", "known_error": "We have no test on bands as narrow as its holes', whose masses depend strongly on the functional, and whose real carriers often hop as small polarons, while in our tests the electrons' masses of 12 semiconductors were 8% off HSE06's."}, "notes": ["A carrier's mass is the harmonic mean over directions.", "The distance to the next band is the least at one k-point, among the states within 0.1 eV of the edge.", "Values are capped at 50 mₑ. A heavier mass is only rough, and the interpolation's noise can make it far too light.", "Coordinates of k are in the reciprocal axes of the conventional cell.", "The remaining notes are on the crystal's structure and ground state.", "The gap in r²SCAN is typically 20 to 30% too narrow, by our tests."], "structure": {"cell": {"a": 7.145, "b": 5.779, "c": 17.972, "beta": 92.45}, "sites": [["K", "2e", 0.0246, 0.25, 0.2502], ["K", "2e", 0.2932, 0.25, 0.6838], ["K", "2e", 0.2984, 0.25, 0.4949], ["K", "2e", 0.6284, 0.25, 0.8049], ["K", "2e", 0.7687, 0.25, 0.0107], ["Y", "2e", 0.0944, 0.25, 0.8691], ["Y", "2e", 0.8303, 0.25, 0.6099], ["Si", "2e", 0.2129, 0.25, 0.0766], ["Si", "2e", 0.4615, 0.25, 0.3261], ["Si", "2e", 0.5836, 0.25, 0.168], ["Si", "2e", 0.8362, 0.25, 0.4166], ["O", "2e", 0.1806, 0.25, 0.9865], ["O", "2e", 0.431, 0.25, 0.2343], ["O", "2e", 0.446, 0.25, 0.0917], ["O", "2e", 0.6891, 0.25, 0.3413], ["O", "2e", 0.7195, 0.25, 0.4921], ["O", "4f", 0.0441, 0.5161, 0.5929], ["O", "4f", 0.1268, 0.0179, 0.1126], ["O", "4f", 0.2931, 0.5173, 0.8283], ["O", "4f", 0.3739, 0.0146, 0.3558], ["F", "2e", 0.9592, 0.25, 0.742]], "relaxed_in": "r²SCAN", "starting_structure": "a calculated one from the Materials Project"}, "values": {"electron_mass_mₑ": 0.55, "electron_masses_by_direction_mₑ": {"at 14° from the normal to the bc plane": 0.52, "along b": 0.55, "at 14° from c": 0.59}, "electron_density_of_states_mass_mₑ": 0.54, "effective_density_of_conduction_states_at_300_K_per_cm3": 9.9e+18, "conduction_bottom_at": "Γ", "distance_to_the_next_conduction_band_eV": 0.37, "hole_mass_mₑ": 3.8, "hole_masses_by_direction_mₑ": {"along b": 1.3, "along a": 32, "normal to the ab plane": "over 50"}, "hole_density_of_states_mass_mₑ": 6.0, "effective_density_of_valence_states_at_300_K_per_cm3": 3.7e+20, "valence_top_at": "zone-boundary point k = (0.5, 0, −0.5)", "distance_to_the_next_valence_band_eV": 0.01}, "ground_state": {"method": "r²SCAN", "program": "dft", "energy_above_hull_meV_per_atom": 0, "magnetic_order": "none"}, "notes_on_the_results": {"notes": ["Holes, whose edge lies at the zone-boundary point k = (0.5, 0, −0.5): 1.31 mₑ along b, 31.8 along a and 390 normal to the ab plane, with a harmonic mean of 3.75. Their density-of-states mass, with all bands and valleys, is 6.01 mₑ. At the edge's own wavevector, the next band lies 0.02 eV lower. Among the states within 0.1 eV of the edge, that vertical distance falls to about 0.01 eV."]}, "run_times": {"this_property": ["r²SCAN single point with band energies, 7 runs (50 atoms, 12 k-points): from 8 s (bands at 1 k-point) to 1.9 min (bands at 320 k-points) on 16 vCPUs (AMD EPYC), summing to 6.1 min.", "BoltzTraP2, band interpolation and Boltzmann transport (50 atoms, 11 bands, 375 irreducible k-points): 13 s on 4 vCPUs (AMD EPYC).", "Together these used 98 vCPU-minutes."]}}